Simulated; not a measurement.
{"series": "Zn in the voids of amorphous diborides", "what_changes": "the metal", "about": "These values are gathered from the members' own records, and the series may have further members that aren't given here. A pair of members is compared in the methods that have both. The methods disagree on it if two put it in opposite orders, each by more than any stated margin, and it's otherwise too close to tell if one is within that margin. Signs are counted likewise. A percentage is null where the mean size is within the margin. Agreement between methods doesn't show that they're right.", "quantities": [{"quantity": "the mean solution energy of an extra atom that was put into a void, against its element, in eV", "methods_and_checks": ["Plane-wave PAW DFT, on paths that a learned potential proposed, in cells of 100 to 120 atoms that learned potentials quenched. The other methods are single points on them, and PBEsol's and RPBE's are scaled to their own volumes. This missed its check. It rests on three loose measurements of Cu's activation energy, with a mark of 25% on average. The last probably includes the energy of solution, and our mean top over the element is 58% under it. We found no value that we could use for amorphous Ta–N, Ta–Si–N, Ti–Si–N, W–N or a carbide. In 32 scored cases in metallic glasses the same barrier was on average 53% off, and too low in all. So these single hops' barriers and rates shouldn't be taken for those of long-range diffusion. No solution energy was checked. Sites differ, so in nitrides and carbides a case's mean solution energy has a standard error of about 0.24 eV (34% of its typical size), and its mean barrier one of 0.23 eV (18%). In other hosts those are 0.16 eV (26%) and 0.18 eV (16%)."], "members": [{"member": "amorphous TiB₂"}, {"member": "amorphous ZrB₂", "r²SCAN": 0.62, "PBEsol": 0.42, "RPBE": 0.71}, {"member": "amorphous TaB₂", "note": "In 1 of 6 places it took a host atom's site. Its record has doubts on 1 of 6 places.", "r²SCAN": 1.2, "PBEsol": 0.98, "RPBE": 1.28}]}, {"quantity": "the mean barrier of the lowest single hop that was found from where it came to rest, in eV", "methods_and_checks": ["Plane-wave PAW DFT, on paths that a learned potential proposed, in cells of 100 to 120 atoms that learned potentials quenched. The other methods are single points on them, and PBEsol's and RPBE's are scaled to their own volumes. This missed its check. It rests on three loose measurements of Cu's activation energy, with a mark of 25% on average. The last probably includes the energy of solution, and our mean top over the element is 58% under it. We found no value that we could use for amorphous Ta–N, Ta–Si–N, Ti–Si–N, W–N or a carbide. In 32 scored cases in metallic glasses the same barrier was on average 53% off, and too low in all. So these single hops' barriers and rates shouldn't be taken for those of long-range diffusion. No solution energy was checked. Sites differ, so in nitrides and carbides a case's mean solution energy has a standard error of about 0.24 eV (34% of its typical size), and its mean barrier one of 0.23 eV (18%). In other hosts those are 0.16 eV (26%) and 0.18 eV (16%)."], "members": [{"member": "amorphous TiB₂", "note": "In 4 of 6 places it took a host atom's site. Its record has doubts on 4 of 6 places.", "r²SCAN": 1.86, "PBEsol": 1.9, "RPBE": 1.8}, {"member": "amorphous ZrB₂", "r²SCAN": 1.78, "PBEsol": 1.86, "RPBE": 1.69}, {"member": "amorphous TaB₂", "note": "In 1 of 6 places it took a host atom's site. Its record has doubts on 1 of 6 places.", "r²SCAN": 1.72, "PBEsol": 1.76, "RPBE": 1.61}], "agreement": {"margin": 0.05, "all methods": {"on_each_member's_sign": {"agree": 3, "disagree": 0}, "on_each_pair's_order": {"agree": 2, "disagree": 0, "too_close_to_tell": 1}}, "PBEsol against r²SCAN": {"on_each_member's_sign": {"agree": 3, "disagree": 0}, "on_each_pair's_order": {"agree": 2, "disagree": 0, "too_close_to_tell": 1}, "mean_difference": 0.0533, "mean_absolute_difference_as_percent_of_the_mean_size": 3.0, "mean_absolute_difference_in_changes_between_members_as_percent_of_their_mean_size": 28.6}, "RPBE against r²SCAN": {"on_each_member's_sign": {"agree": 3, "disagree": 0}, "on_each_pair's_order": {"agree": 3, "disagree": 0}, "mean_difference": -0.0867, "mean_absolute_difference_as_percent_of_the_mean_size": 4.9, "mean_absolute_difference_in_changes_between_members_as_percent_of_their_mean_size": 35.7}}}, {"quantity": "the mean energy at that hop's top, against the guest's element, in eV", "methods_and_checks": ["Plane-wave PAW DFT, on paths that a learned potential proposed, in cells of 100 to 120 atoms that learned potentials quenched. The other methods are single points on them, and PBEsol's and RPBE's are scaled to their own volumes. This missed its check. It rests on three loose measurements of Cu's activation energy, with a mark of 25% on average. The last probably includes the energy of solution, and our mean top over the element is 58% under it. We found no value that we could use for amorphous Ta–N, Ta–Si–N, Ti–Si–N, W–N or a carbide. In 32 scored cases in metallic glasses the same barrier was on average 53% off, and too low in all. So these single hops' barriers and rates shouldn't be taken for those of long-range diffusion. No solution energy was checked. Sites differ, so in nitrides and carbides a case's mean solution energy has a standard error of about 0.24 eV (34% of its typical size), and its mean barrier one of 0.23 eV (18%). In other hosts those are 0.16 eV (26%) and 0.18 eV (16%)."], "members": [{"member": "amorphous TiB₂"}, {"member": "amorphous ZrB₂", "r²SCAN": 2.4, "PBEsol": 2.27, "RPBE": 2.4}, {"member": "amorphous TaB₂", "note": "In 1 of 6 places it took a host atom's site. Its record has doubts on 1 of 6 places.", "r²SCAN": 2.92, "PBEsol": 2.74, "RPBE": 2.88}]}]}